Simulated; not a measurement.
{"formula": "Eu(SO4)(OH)", "space_group": "P2_1/c", "property": "effective masses", "method": {"name": "r²SCAN without spin–orbit coupling or phonons, as the bare bands' conductivity masses, averaged over each edge's carriers at 300 K", "program": "The DFT code and BoltzTraP2 26.3.1", "known_error": "We have no test on magnets or on bands as narrow as its electrons' and holes', whose masses depend strongly on the functional, and whose real carriers often hop as small polarons."}, "notes": ["A carrier's mass is the harmonic mean over directions.", "The distance to the next band is the least at one k-point, among the states within 0.1 eV of the edge.", "A density-of-states mass is that of one band with both spins which would hold as many carriers.", "Spin–orbit coupling on its heavy atoms can change the masses markedly.", "The moments are held in their order, which a real crystal may have lost at 300 K. Another order, even of nearly the same energy, can halve or double a heavy mass.", "Values are capped at 50 mₑ. A heavier mass is only rough, and the interpolation's noise can make it far too light.", "Coordinates of k are in the reciprocal axes of the conventional cell.", "The remaining notes are on the crystal's structure and ground state.", "r²SCAN puts Eu's filled 4f levels too high, which narrows the gap of a compound of divalent Eu or closes it, and its volume can be 5% too small. It also binds trivalent Eu too weakly, by about 0.6 eV for each Eu atom beyond its usual error, in our test against measurement.", "Beside the open 4f shell of trivalent Ce, Eu or Yb, the gap in r²SCAN usually opens at the 4f levels, and was 4 to 8 times too narrow in our tests on five oxides.", "r²SCAN can choose the wrong magnetic order, or give one to a crystal that really has none."], "caution": "Some of these results are doubtful; see the notes after them.", "structure": {"cell": {"a": 4.456, "b": 12.336, "c": 6.984, "beta": 111.12}, "sites": [["Eu", "4e", 0.1614, 0.063, 0.3015], ["H", "4e", 0.2064, 0.6533, -0.028], ["S", "4e", 0.4104, 0.1466, 0.892], ["O", "4e", 0.1969, 0.0692, 0.9506], ["O", "4e", 0.2377, 0.2493, 0.8268], ["O", "4e", 0.2287, 0.5829, 0.0379], ["O", "4e", 0.297, 0.6649, 0.4295], ["O", "4e", 0.4802, 0.0984, 0.7196]], "relaxed_in": "r²SCAN", "starting_structure": "a measured one from the Crystallography Open Database"}, "values": {"electron_mass_mₑ": 30, "electron_masses_by_direction_mₑ": {"at 3° from a": 12, "at 3° from the normal to the ab plane": "over 50", "along b": "over 50"}, "electron_density_of_states_mass_mₑ": 18, "effective_density_of_conduction_states_at_300_K_per_cm3": 1.9e+21, "conduction_bottom_at": "zone-boundary point k = (0, 0.5, 0)", "distance_to_the_next_conduction_band_of_its_spin_eV": 0.0, "distance_to_the_conduction_bottom_of_the_other_spin_eV": 3.89, "hole_mass_mₑ": 11, "hole_masses_by_direction_mₑ": {"along b": 8.4, "at 18° from the normal to the bc plane": 10, "at 18° from c": 20}, "hole_density_of_states_mass_mₑ": 11, "effective_density_of_valence_states_at_300_K_per_cm3": 9e+20, "valence_top_at": "zone-boundary point k = (0.5, 0.5, −0.5)", "distance_to_the_next_valence_band_of_its_spin_eV": 0.0, "distance_to_the_valence_top_of_the_other_spin_eV": 0.14}, "ground_state": {"method": "r²SCAN", "program": "dft", "energy_above_hull_meV_per_atom": 0, "magnetic_order": "ferromagnetic", "kind_of_order_is_decided_in_this_method": false}, "notes_on_the_results": {"notes": ["Electrons, whose edge lies at the zone-boundary point k = (0, 0.5, 0): 11.8 mₑ at 3° from a, 110 at 3° from the normal to the ab plane and 170 along b, with a harmonic mean of 30.2. Their density-of-states mass, that of one band with both spins which would hold as many carriers as all their valleys do, is 18.2 mₑ. Two bands of one spin meet at the edge. The other spin's edge lies about 3.89 eV higher.", "Two bands of one spin meet at the valence top.", "HSE06 puts the conduction bottom at zone-boundary point k = (0, 0, 0.5), so the electrons' masses may differ from these.", "The gap of these bands, 0.43 eV, is well under HSE06's, 2.99, so their edges may be other states than the real ones, or have other shapes.", "The remaining notes are on the crystal's structure and ground state.", "Its Eu has a moment of about 6 μB, which marks it as trivalent, or nearly so. The real trivalent ion has no moment in its ground state, since its orbital moment, which is left out here, cancels its spin. r²SCAN also puts its one empty majority-spin 4f level at or just above the Fermi level, which closes any real gap or makes it far too narrow.", "The magnetic order is undecided, since the lowest states are too close to rank with confidence."]}, "run_times": {"this_property": ["r²SCAN single point with band energies, 8 runs (32 atoms, 108 k-points, spin-polarised): from 38 s (bands at 2 k-points) to 2.3 min (bands at 160 k-points) on 16 vCPUs (AMD EPYC), summing to 11 min.", "BoltzTraP2, band interpolation and Boltzmann transport (32 atoms, 25 bands, 492 irreducible k-points): 10 s on 4 vCPUs (AMD EPYC).", "Together these used 2.8 vCPU-hours."]}}